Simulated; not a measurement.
{"subject": "Diffusion of one F adatom on Nb(110)", "series": ["Adatoms on Nb(110), in which the adatom changes", "F adatoms on metals' bcc (110) faces, in which the substrate's metal changes"], "substrate": "The cell has Nb₆₄ and one adatom, in 11.41 × 11.41 Å at 109°, and is 22.5 Å high. It was cut from the bcc crystal (a = 3.294 Å in r²SCAN+rVV10), with close-packed rows along x, and its lowest 32 atoms are held. The clean slab was relaxed in each semilocal method, also from one random shake, which found nothing lower by over 0.02 eV. No other reconstruction was tried, whatever the real face does.", "method": {"r²SCAN+rVV10": "Plane-wave PAW in the DFT code, with a cutoff of 570 eV (the middle of a smooth one), 3 × 3 k-points centred on Γ, Gaussian smearing of 0.15 eV extrapolated to zero, and a dipole correction. Sites and saddles were run without spin, unless a test of each found a lower magnetic state. Each site and saddle is converged to 0.03 eV/Å on DFT's own forces, and each saddle's DFT curvature along its path is negative or nearly zero, unless a doubt says otherwise. Forces had an SCF tolerance of 1e-6 eV an atom, which is looser than the default. Each energy had the default, and the program's search for lower electronic states.", "PBEsol": "Converged in the same way at its own lattice constant (-0.7%), with a cutoff of 510 eV. Its points began at r²SCAN+rVV10's, and it had no search of its own for other sites or paths.", "RPBE": "Converged in the same way at its own lattice constant (+1.1%), with a cutoff of 510 eV. Its points began at r²SCAN+rVV10's, and it had no search of its own for other sites or paths.", "search": "The learned potential PET-MAD-S v1.6.0, corrected to this case's 10 r²SCAN+rVV10 points, proposed the structures. From 6 unlike places it found 2 sites and traced 2 paths between sites. Exchange with the surface's atoms isn't covered. Every energy here is DFT's, but which sites a saddle joins, and the stability of each point in other directions, rest on that corrected potential.", "left_out": "The energies have no zero-point or thermal part, and no spin–orbit coupling. The cell is neutral, and the surface has no defects but those named."}, "known_errors": ["Against 87 measured barriers on flat faces, mostly of metals, r²SCAN+rVV10's median error is 26% (0.08 eV), more often too high than too low, which misses our mark of 20%. Between cases that share an adatom or a substrate and differ by over 0.1 eV, it has the right order in 169 of 186 pairs, with a mean error of 47% of the mean difference. The measurements have errors too, and those of different laboratories sometimes differ severalfold. On the 67 that all three have, the median errors are 25% in r²SCAN+rVV10, 26% in PBEsol and 19% in RPBE.", "Against 26 measured adsorption energies of metal atoms, nearly all on metals, r²SCAN+rVV10's median error is 26% (0.53 eV; always guessing the measured median gives 15%), and it binds too strongly in 21. That misses our mark of 10%.", "A harder search from other starts, begun on another potential, was made for 24 random cases of this sort. It changed none of 31 barriers by over 0.03 eV, and 2 more had a value in only one of the searches. Rearranged structures are only met by chance, and it met one over 0.1 eV below the usual search's lowest in 1 of those cases. In one its lowest site was 1.6 eV (20%) higher.", "In 15 random cases on flat metals, two more layers with a finer k-mesh and more vacuum changed barriers by a mean of 0.01 eV (2% of their mean size) and at most 0.03 eV, and adsorption energies by a mean of 0.04 eV (1% or less of their mean size) and at most 0.14 eV. In 1 case the larger cell gave no barrier. In one more the two cells' lowest sites were unlike structures, 2.8 eV apart.", "In 11 random cases on flat metals, a wider cell changed barriers by a mean of 0.01 eV (3% of their mean size) and at most 0.07 eV, and adsorption energies by a mean of 0.04 eV (1% of their mean size) and at most 0.11 eV. In one more the two cells' lowest sites were unlike structures, 1.1 eV apart."], "meanings": "An adsorption energy is from the clean slab and the free atom, and is negative where the atom binds. A barrier for hopping is the highest saddle on the lowest route that was found from the adatom's lowest site to a copy of it, less that site's energy. A structure counts as rearranged, and not as a site, if an atom of the slab has left its place, or if the adatom lies over 2 Å below where it would touch the slab from above (by covalent radii).", "energies_eV": {"barrier for hopping, in the easiest direction": {"r²SCAN+rVV10": 0.233, "PBEsol": 0.214, "RPBE": 0.124}, "adsorption energy": {"r²SCAN+rVV10": -5.905, "PBEsol": -5.984, "RPBE": -5.327}}, "agreement_between_methods": ["The barrier for hopping spans 0.109 eV among these 3 methods, or 57% of their mean size.", "The adsorption energy spans 0.657 eV among these 3 methods, or 11% of their mean size.", "They agree on the sign of each energy that more than one of them gives."], "rates_per_second": {"about": "At 25, 100, 250 and 400 °C, for crossing one copy of that saddle from the site that its barrier counts from, by transition-state theory with no tunnelling or recrossing. Every method takes r²SCAN+rVV10's prefactors, which treat the adatom alone, on a held slab, as a quantum harmonic oscillator. The prefactors haven't been checked against measurements, and an error of 0.1 eV in a barrier changes a rate 49-fold at 25 °C and 5.6-fold at 400 °C.", "hopping, in the easiest direction": {"prefactor": "4.0e12, 4.0e12, 4.0e12, 4.1e12 (from vibrations of 5.3, 7.1 and 10.5 THz at the site, and 8.4 and 11.5 THz across the saddle)", "note": "The barrier is under 3 kT from 250 °C in RPBE. The motion is then no longer by separate hops, and the rate is only a scale.", "r²SCAN+rVV10": "4.6e8, 2.9e9, 2.3e10, 7.3e10", "PBEsol": "9.7e8, 5.2e9, 3.5e10, 1.0e11", "RPBE": "3.2e10, 8.5e10, 2.6e11, 4.8e11", "fastest_over_slowest": "70, 30, 11, 6.5"}}, "routes_in_r²SCAN+rVV10": {"barrier for hopping, in the easiest direction": "Routes of this height span the whole plane. On the corrected potential one of them has 2 moves, of 1.2 and 2.0 Å, and advances by (2.9, 0.0) Å."}, "sites_and_saddles_in_r²SCAN+rVV10": {"lowest site": {"place": "a threefold site", "nearest_neighbours_A": "2 Nb at 2.22, 1 Nb at 2.27", "height_over_the_clean_slab's_outermost_atom_A": 1.4, "most_displaced_atom_of_the_slab": "Nb, by 0.13 Å", "adatom's_Bader_charge_e": -0.8, "adatom's_Hirshfeld_moment_muB": 0.0, "change_in_the_work_function_eV": -0.05, "atoms_around_the_adatom_A": "F 0.00 0.00 0.00; Nb -1.48 -0.98 -1.33; Nb 0.43 1.72 -1.33; Nb 1.48 -1.05 -1.36; Nb -2.51 1.78 -1.43; Nb -0.52 0.37 -3.58; Nb -0.52 -3.67 -1.43; Nb 3.29 1.71 -1.43"}, "saddle of the hop": {"energy_over_the_lowest_site_eV": 0.233, "place": "a short bridge", "nearest_neighbours_A": "2 Nb at 2.12", "height_over_the_clean_slab's_outermost_atom_A": 1.52, "most_displaced_atom_of_the_slab": "Nb, by 0.15 Å", "adatom's_Bader_charge_e": -0.78, "adatom's_Hirshfeld_moment_muB": 0.0, "change_in_the_work_function_eV": -0.02, "adatom's_rough_share_of_the_motion_along_the_path": 0.94, "atoms_around_the_adatom_A": "F 0.00 0.00 0.00; Nb -1.54 0.07 -1.46; Nb 1.54 -0.07 -1.46; Nb -0.42 -2.77 -1.54; Nb 0.42 2.78 -1.54; Nb 2.45 -2.71 -1.52; Nb -2.45 2.71 -1.52; Nb 0.49 -1.35 -3.71; Nb -0.49 1.35 -3.71"}}, "clean_surface": {"work_function_eV": {"r²SCAN+rVV10": 4.67, "PBEsol": 4.6, "RPBE": 4.35}, "top_layer's_d_band_centre_from_the_Fermi_level_eV": {"r²SCAN+rVV10": {"Nb": 0.98}}}, "free_atom": {"moment_muB": {"r²SCAN+rVV10": 1.0, "PBEsol": 1.0, "RPBE": 1.0}}, "run_times": ["r²SCAN+rVV10 relaxation of a bulk metal in the DFT code (1 atoms): 10 s on 8 vCPUs (AMD EPYC).", "r²SCAN+rVV10 relaxation of a clean slab (64 atoms): 424 s on 16 vCPUs (AMD EPYC).", "search for sites and paths on the learned potential PET-MAD-S v1.6.0 (65 atoms): 57 s on 8 vCPUs (Intel Xeon).", "r²SCAN+rVV10 single points that steer the search in the DFT code (65 atoms): 20 s on one H100.", "search for sites and paths on the learned potential PET-MAD-S v1.6.0, corrected to the DFT points so far, 2 runs (65 atoms): 102 to 143 s each on 8 vCPUs (AMD EPYC).", "r²SCAN+rVV10 points that settle a minimum, and its search for lower states, in the DFT code (65 atoms): 85 s on one H100.", "r²SCAN+rVV10 points that settle a saddle, and its search for lower states, in the DFT code (65 atoms): 56 s on one H100.", "r²SCAN+rVV10 single point of a clean slab, with the search for lower states, in the DFT code (64 atoms): 35 s on one H100.", "r²SCAN+rVV10 states of a free atom in the DFT code (1 atoms): 36 s on 8 vCPUs (AMD EPYC).", "r²SCAN+rVV10 single points for the adatom's vibrations in the DFT code, 2 runs (65 atoms): 24 to 26 s each on one H100.", "PBEsol relaxation of a bulk metal in the DFT code (1 atoms): 8 s on 8 vCPUs (AMD EPYC).", "PBEsol relaxation of a clean slab, 2 runs (64 atoms): 22 to 318 s each on 16 vCPUs (AMD EPYC).", "PBEsol single point of a clean slab, with the search for lower states, in the DFT code (64 atoms): 19 s on one H100.", "PBEsol states of a free atom in the DFT code (1 atoms): 11 s on 8 vCPUs (AMD EPYC).", "PBEsol points that settle a minimum, and its search for lower states, in the DFT code (65 atoms): 54 s on one H100.", "PBEsol points that settle a saddle, and its search for lower states, in the DFT code (65 atoms): 47 s on one H100.", "RPBE relaxation of a bulk metal in the DFT code (1 atoms): 8 s on 8 vCPUs (AMD EPYC).", "RPBE relaxation of a clean slab, 2 runs (64 atoms): 37 to 348 s each on 16 vCPUs (AMD EPYC).", "RPBE single point of a clean slab, with the search for lower states, in the DFT code (64 atoms): 21 s on one H100.", "RPBE states of a free atom in the DFT code (1 atoms): 22 s on 8 vCPUs (AMD EPYC 9755).", "RPBE points that settle a minimum, and its search for lower states, in the DFT code (65 atoms): 37 s on one H100.", "RPBE points that settle a saddle, and its search for lower states, in the DFT code (65 atoms): 36 s on one H100."]}